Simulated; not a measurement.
{"formula": "SrCo2SbN", "space_group": "Cmcm", "property": "magnetocrystalline anisotropy and orbital moments", "method": {"name": "r²SCAN with spin–orbit coupling, in the projected form, by second variation, summed by tetrahedra, without the spins' canting", "program": "dft", "known_error": "On 20 ferromagnetic metals in our tests, given their measured structures and orders, it had the measured easy direction for 16 and the anisotropy constant within a factor of two for 10, but another order can reverse its sign. r²SCAN has no unique form for spins that can tilt. On 60 random magnets with small cells, in the DFT code but with smearing, older PAW data and coarser k-meshes, the spin–orbit part in its multicollinear form, which we trust less, differed from the projected form's by a median of 21%, and had the other sign for 6."}, "notes": ["The anisotropy is for 0 K, and includes the dipolar energy. We haven't tested the orbital moments against measurements.", "The remaining notes are on the crystal's structure and ground state.", "r²SCAN can give a metal moments that are too large, or that the real one lacks, and can choose the wrong order.", "r²SCAN puts the magnetic metals Cr, Fe and Co too low in energy beside many of their compounds, so this crystal's energy above the hull may be too high."], "caution": "The crystal's structure or ground state is in some doubt; see the notes after the results.", "values": {"anisotropy_constant_MJ_per_m3": 0.96, "anisotropy_energy_meV_per_magnetic_atom": 0.25, "easy_axis": "c", "hard_axis": "[1 −0.11 0]", "direction_is_clear_of_the_k_point_error": true, "orbital_moments_μB": {"spins along c": {"Co": 0.093}, "spins along [0.90 1 0]": {"Co": 0.052}}}, "structure": {"cell": {"a": 4.136, "b": 11.757, "c": 6.935}, "sites": [["Sr", "4c", 0, 0.4482, 0.25], ["Co", "8f", 0, 0.1424, 0.0653], ["Sb", "4c", 0, 0.7277, 0.25], ["N", "4a", 0, 0, 0]], "relaxed_in": "r²SCAN", "starting_structure": "a calculated one from the Alexandria database"}, "ground_state": {"method": "r²SCAN", "program": "dft", "energy_above_hull_meV_per_atom": 66, "magnetic_order": "antiferromagnetic"}, "notes_on_the_results": {"notes": ["In the calculated order, spins are parallel out to 2.56 Å, and opposed in half of the Co–Co pairs at 3.39 Å and in all at 3.47 Å. The real crystal's pattern can be another.", "Spin–orbit coupling is added to the collinear state by second variation. In r²SCAN the spin moments within atomic spheres are Co ±1.35 μB.", "The easiest direction is c. Spins along [0.90 1 0] cost 0.252 meV per magnetic atom more, and along [1 −0.11 0], the hardest, 0.287. The barrier between the first two is K = 0.96 MJ/m³, to within about 0.01 from the k-points and how they are summed. The order has less symmetry than the crystal, and this is for the domain whose spins are reversed by the shortest step along [1 −1 0] and kept by that along [110].", "In meV per magnetic atom, the energy along [0.90 1 0] less that along c is made of +0.231 from spin–orbit coupling in second variation with smearing, +0.006 from removing the smearing and +0.015 from the dipolar fields between the atoms (without a sample's shape). Half the change in each element's spin–orbit energy is Sr +0.012, Co +0.253, Sb −0.055, N +0.007. That splits what two elements cause together equally between them, and would add up to the first part if second order were exact.", "Orbital moments are means over a site's atoms, projected on orthogonalised (Löwdin) atomic orbitals, in second variation, and positive where parallel to the atom's spin.", "The dipolar part is summed over the spin density of the run without spin–orbit coupling. It leaves out each atom's field on itself, taking an atom to be all the points that lie nearest to it. With touching spheres as the atoms, it would be +0.014 meV per magnetic atom, in place of +0.015.", "In its projected form, r²SCAN sees the spin density only along the direction that is being tested, so a tilt of the spins away from that direction has no exchange field. Symmetry lets the spins cant when they lie along some of these directions. The projected form leaves out the energy of that canting, which can exceed the whole anisotropy, and reverse its sign.", "The finest k-mesh has 1,152 points. The directions' energies are summed on it by tetrahedra, which have no smearing but converge more slowly with the k-mesh. The density, the spin and orbital moments and the elements' shares have a Gaussian smearing of 0.1 eV. The PAW data and the cutoff, of 561 eV, are the defaults of the DFT code.", "The remaining notes are on the crystal's structure and ground state.", "In its magnetic order, a distortion strains the crystal by up to 0.4% and shifts atoms by up to 0.03 Å, which is averaged out in the structure that is given."]}, "run_times": {"this_property": ["r²SCAN single point (20 atoms, 144 k-points, spin-polarised): 24 s on 16 vCPUs (Intel Xeon).", "NumPy and SciPy, dipolar sum over the spin density: 6 s on 16 vCPUs (Intel Xeon).", "r²SCAN single point with force-theorem magnetic anisotropy, continued from the converged state, 2 runs (20 atoms, 144 k-points, spin-polarised): 2.3 min and 7.4 min (1,152-point k-mesh for the non-self-consistent bands) on 16 vCPUs (Intel Xeon).", "Together these used 2.7 vCPU-hours."]}}